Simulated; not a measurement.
{"formula": "MnIn2Se3S", "space_group": "P1", "property": "magnetic ordering temperature, exchange couplings and magnons", "method": {"name": "r²SCAN+rVV10 fit to collinear orders' energies, with a classical Monte Carlo", "program": "The DFT code and UppASD 6.0.2", "known_error": "On insulators in our tests, it came within a quarter of the measured ordering temperature for 8 of 17, and was mostly too high."}, "notes": ["The couplings are from the energies of collinear orders, with the relaxed crystal held. 28 runs were made, in cells of up to 28 atoms. The k-meshes have 16 to 32 points.", "The magnons are from linear spin-wave theory without anisotropy.", "The Curie–Weiss temperature is much rougher than an ordering temperature, and can have the wrong sign where couplings compete.", "A coupling's neighbours are the number of such pairs that an atom of its first site has, on average.", "With the same couplings, quantum spins S would have mean-field and Curie–Weiss temperatures (S + 1)/S times as large as these classical ones.", "For Cr, Mn, Fe and Ni, r²SCAN's couplings are about 1.2 to 2.2 times too strong (judging by Alaei et al., arXiv:2504.15764). Classical spins order too low, which partly hides that in the temperature.", "The remaining notes are on the crystal's structure and ground state.", "Without a U, the gap in r²SCAN+rVV10 of a compound with moments on an open d shell can be several times too narrow.", "r²SCAN+rVV10 can choose the wrong magnetic order, or give one to a crystal that really has none."], "caution": "Some of these results are doubtful; see the notes after them.", "values": {"neel_temperature_K": 19, "mean_field_temperature_K": 30, "curie_weiss_temperature_K": -46, "model_keeps_the_order": true, "magnon_bandwidth_meV": 3.9, "fastest_magnon_speed_km_per_s": 3.1, "slowest_magnon_speed_km_per_s": 0.66, "mean_spins_with_what_they_induce_μB": {"Mn": 5.0}, "chief_couplings": [{"pair": "Mn–Mn", "distance_Å": 5.72, "neighbours": 2, "spins": "opposed", "J_meV": -0.48}, {"pair": "Mn–Mn", "distance_Å": 5.75, "neighbours": 2, "spins": "parallel", "J_meV": -0.46}, {"pair": "Mn–Mn", "distance_Å": 7.0, "neighbours": 6, "spins": "33% opposed", "J_meV": {"from": -0.46, "to": -0.25}}, {"pair": "Mn–Mn", "distance_Å": 7.04, "neighbours": 2, "spins": "opposed", "J_meV": -0.48}, {"pair": "Mn–Mn", "distance_Å": 8.09, "neighbours": 2, "spins": "opposed", "J_meV": -1.8}, {"pair": "Mn–Mn", "distance_Å": 8.13, "neighbours": 2, "spins": "opposed", "J_meV": -1.66}]}, "structure": {"cell": {"a": 5.716, "b": 5.747, "c": 6.998, "alpha": 65.81, "beta": 66.05, "gamma": 89.72}, "sites": [["Mn", "1a", 0, 0, 0], ["In", "1a", 0.2412, 0.7553, 0.5105], ["In", "1a", 0.4861, 0.5055, 0.0067], ["Se", "1a", 0.0746, 0.1372, 0.2755], ["Se", "1a", 0.6351, 0.6019, 0.2749], ["Se", "1a", 0.8556, 0.3611, 0.7379], ["S", "1a", 0.3727, 0.8924, 0.7531]], "relaxed_in": "r²SCAN+rVV10", "starting_structure": "a calculated one from the Open Quantum Materials Database"}, "ground_state": {"method": "r²SCAN+rVV10", "program": "dft", "energy_above_hull_meV_per_atom": 24, "magnetic_order": "antiferromagnetic"}, "notes_on_the_results": {"notes": ["They are fitted to E = −Σ J e·e over pairs of unit vectors, so a positive J favours parallel spins. There are 8 couplings, out to 8.1 Å, which take in those of longer bonds. The fit misses the energies by 0.19 meV per spin, where those energies span 10 meV per spin. So large a misfit could hide weak couplings that matter, so the results are rough.", "All of one atom's couplings add up to: Mn +7.63 meV. In such a sum each counts as positive where it favours this order. In the model, parallel spins lie 9.8 meV per spin above this order, with the structure held.", "In the model this order is stable against every small turn, so no spiral, canting or other order lies lower."]}, "run_times": {"this_property": ["r²SCAN+rVV10 single point, 28 runs (spin-polarised): from 10 s (14 atoms, 32 k-points) to 36 s (28 atoms, 18 k-points) on 16 vCPUs (AMD EPYC), summing to 9.6 min.", "UppASD, classical Heisenberg Monte Carlo temperature scan with the model's ground state and spin waves (2 spins and 16 couplings per cell, supercells of some thousands of spins): 24 s on 16 vCPUs (AMD EPYC).", "Together these used 2.7 vCPU-hours."]}}